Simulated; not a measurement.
{"formula": "Y2CoP", "space_group": "P2_1/m", "property": "orbital make-up of the electronic states", "method": {"name": "r²SCAN, with Löwdin's projections of the states", "program": "our DFT code", "known_error": "In our tests on 61 crystals, our DFT code and VASP agreed within 0.05 eV on a centre and 1 point on a share nine times in ten, but another choice of orbitals often changes a share by 10 to 60% of itself, and typically moves a centre by 0.1 eV, or by 0.3 for an early metal's d and 0.7 for a metal's p."}, "notes": ["Our DFT code projects the states on free atoms' orbitals, made orthogonal by Löwdin's method, and our own script averages over energy, so counts and shares are approximate.", "A shell's centre is the mean energy of the middle 80% of its filled states, over all its element's atoms, and its marks are the means around their 10% and 90% points. Its count includes its share of the bonds, so a formally empty shell has one too.", "Energies are from the Fermi level, and states are counted down to −12 eV, or −17 for Y 4d and P 3p. A shell may have gaps between its marks, so its centre is a mean and needn't be a level. Weight in a distant band can pull a mark far out, and the centre too.", "Densities of states are of both spins, and are converged to about 5%, except beside narrow peaks and in dips. Those at the Fermi level are averaged over about 0.1 eV, so beside a steep edge they take in its tail.", "The rest of the states lies in shells that aren't named, such as most elements' outer s, or in no orbital, as between the atoms. Most metals' empty p shells aren't projected on, so their neighbours' counts and shares take in part of that weight.", "The d shell of Y is wide enough to take in part of the neighbours' states, so its weight in the filled states and at the Fermi level can be too high.", "The remaining notes are on the crystal's structure and ground state.", "r²SCAN puts the magnetic metals Cr, Fe and Co too low in energy beside many of their compounds, so one that has been made can seem unstable, most of all where that element is among its competing phases.", "r²SCAN can give a metal moments that are too large, or that the real one lacks, and can choose the wrong order."], "values": {"filled_shells": {"Y 4d": {"electrons_per_atom": 2.1, "centre_eV": -2.14, "lower_mark_eV": -6.3, "upper_mark_eV": -0.4}, "Co 3d": {"electrons_per_atom": 7.8, "centre_eV": -2.01, "lower_mark_eV": -3.5, "upper_mark_eV": -0.9}, "P 3p": {"electrons_per_atom": 4.0, "centre_eV": -3.65, "lower_mark_eV": -5.1, "upper_mark_eV": -1.2}}, "states_at_the_fermi_level_per_eV_per_atom": 0.34, "mean_states_per_eV_per_atom_in_ranges_from_the_fermi_level": {"−1.5 to 0 eV": 0.9, "−0.3 to 0 eV": 0.3, "0 to 0.3 eV": 0.6, "0 to 1.5 eV": 0.74}, "shares_at_the_fermi_level_percent": {"Y 4d": 60, "Co 3d": 19, "P 3p": 5, "the rest": 16}, "states_at_the_fermi_level_per_eV_per_atom_of_its_element": {"Y 4d": 0.42, "Co 3d": 0.26, "P 3p": 0.064}}, "structure": {"cell": {"a": 5.616, "b": 3.839, "c": 8.201, "beta": 111.3}, "sites": [["Y", "2e", 0.2234, 0.25, 0.4229], ["Y", "2e", 0.2228, 0.25, 0.934], ["Co", "2e", 0.6317, 0.25, 0.7782], ["P", "2e", 0.6494, 0.25, 0.2917]], "relaxed_in": "r²SCAN", "starting_structure": "a calculated one from the Alexandria database"}, "ground_state": {"method": "r²SCAN", "program": "our DFT code", "energy_above_hull_meV_per_atom": 140, "magnetic_order": "antiferromagnetic"}, "notes_on_the_results": {"notes": ["Within 1.5 eV of the Fermi level the density of states, per eV and atom and averaged over about 0.1 eV, is highest (1.56) at −1.05 eV. It stays above half of that from −2.88 to −0.73 eV, which reaches beyond those 1.5 eV. Within 1.5 eV of the Fermi level it is lowest (0.27) at −0.10 eV."]}, "run_times": {"this_property": ["Our DFT code, r²SCAN single point with density of states (16 atoms, 189 k-points, 1,020-point k-mesh for the density of states, spin-polarised): 4.8 min on 16 vCPUs (Intel Xeon)."]}}